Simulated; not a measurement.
{"formula": "Pr5CuBi3", "space_group": "P6_3/mcm", "property": "magnetic ground state among collinear orders", "method": {"name": "r²SCAN+rVV10", "program": "our DFT code", "known_error": "On metals with no moment on V to Ni or in an f shell in our tests, it told rightly whether a magnet has a net moment or is an antiferromagnet in 4 of 7, gave moments to 7 of 18 that have no magnetic order, and made weak magnets' moments several times too large. Its competing phases and elements may have used any of our builds. Put on one zero, their energies agreed within 0.13 meV per atom in nine of ten, but about one magnetic run in fifty ended in another state."}, "notes": ["The moments are spins alone, and a site's is that within a sphere whose radius is about 0.4 of its atom's shortest bond.", "A label such as Pr1 counts that element's sites, in the structure's order.", "The values with spin–orbit coupling rest on a further run, with no atom moved and the spins started along c. All the others leave it out. That run, and the one without it on the same k-points, are VASP's in r²SCAN, since our DFT code can't add it with our PAW files that hold 4f electrons in the core. VASP's hold them there too.", "The polarisation is averaged over about 0.1 eV.", "Pr is calculated as trivalent, with its 4f electrons held in the core, so their moment and levels are left out. Its PAW file is pslibrary's, regenerated with an added f projector that was set by agreement with VASP.", "The ground state's values with spin–orbit coupling are our DFT code's without it, plus the changes that VASP finds in r²SCAN, since our DFT code can't add it with our PAW files that hold 4f electrons in the core."], "caution": "Some of these results are doubtful; see the notes after them.", "structure": {"cell": {"a": 9.659, "c": 6.585}, "sites": [["Pr", "4d", "1/3", "2/3", 0], ["Pr", "6g", 0.2559, 0, 0.25], ["Cu", "2b", 0, 0, 0], ["Bi", "6g", 0.6165, 0, 0.25]], "relaxed_in": "r²SCAN+rVV10", "starting_structure": "a calculated one from the Materials Project"}, "values": {"magnetic_order_without_4f_moments": "ferrimagnetic", "kind_of_order_is_decided_in_this_method": true, "net_moment_without_4f_moments_μB_per_formula_unit": 0.83, "magnetisation_without_4f_moments_T": 0.036, "site_moments_without_4f_moments_μB": {"Pr1": [0.18, -0.14], "Pr2": 0.08, "Cu": 0.07}, "spin_polarisation_at_fermi_level_percent_without_4f_moments": 10, "with_spin_orbit": {"sizes_of_spin_moments_without_4f_moments_μB": {"Pr": 0.11}, "net_spin_moment_without_4f_moments_μB_per_formula_unit": 1.1}, "without_it_on_the_same_k_points": {"sizes_of_spin_moments_without_4f_moments_μB": {"Pr": 0.12}, "net_spin_moment_without_4f_moments_μB_per_formula_unit": 1.16}, "list_of_orders": [{"order": "parallel spins (0.1 μB on Pr)", "energy_meV_per_magnetic_atom": -2.0}, {"order": "parallel spins (no moment on Pr)", "energy_meV_per_magnetic_atom": 0}, {"order": "no moments", "energy_meV_per_magnetic_atom": 3.7}]}, "ground_state": {"method": "r²SCAN+rVV10", "program": "our DFT code", "energy_above_hull_meV_per_atom": 18}, "notes_on_the_results": {"notes": ["By their coarse meshes of k-points, the list's energies can be several meV off.", "Its only moments lie outside the 4f shells of Pr. The real crystal's order would be set by the 4f moments, which are left out.", "Spins are opposed in half of the Pr1–Pr1 pairs at 3.29 Å. DFT often gives a metal weak moments, outside its 4f shells, that the real one lacks, so this one's may not be real. In the real crystal, ordered 4f spins can induce such weak moments, and set their order.", "This is the lowest state found from seven collinear starts. The list's distances and energies, per magnetic atom, are from rougher runs with fewer k-points, on the structure relaxed from parallel spins. With the full k-points, and relaxed only where that promised a gain, the best other state whose large spins aren't parallel lies 9.6 meV per magnetic atom higher. The atoms that count as magnetic here are 2/5 of the Pr.", "Its states at the Fermi level have no value with spin–orbit coupling, since the ground state and the further runs with it and without it don't all have the same net moment, which may or may not be the coupling's doing."]}}